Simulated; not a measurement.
{"formula": "Hf3Nb3Sn2", "space_group": "R32", "property": "plasma frequency and Fermi velocity", "method": {"name": "r²SCAN", "program": "The DFT code and BoltzTraP2 26.3.1", "known_error": "In our tests on 28 metals, its plasma frequencies missed the measured ones by 13% in the median and were mostly too high, most of all in the magnets Fe and FeSn, at 1.7 and 2.6 times the measured."}, "notes": ["BoltzTraP2 interpolated the bands from 371 irreducible k-points. The sums over the Fermi surface are at 300 K, without spin–orbit coupling. The plasma frequency is Drude's, unscreened. All electrons are taken to have one mean free path λ, which isn't calculated. Correlations that make electrons heavier are left out."], "caution": "The crystal's structure or ground state is in some doubt; see the notes after the results.", "structure": {"cell": {"a": 7.662, "c": 9.48}, "sites": [["Hf", "9d", 0.7455, 0, 0], ["Nb", "9e", 0.2438, 0, 0.5], ["Sn", "6c", 0, 0, 0.2508]], "relaxed_in": "r²SCAN", "starting_structure": "a calculated one, made by putting other elements into a structure from the Materials Project or the Crystallography Open Database and relaxing it with the learned potential PET-OMat"}, "values": {"plasma_frequency_eV": 3.39, "rms_fermi_velocity_1e5_m_per_s": 2.67, "resistivity_times_mean_free_path_1e-16_ohm_m2": 12.6, "lowest_plasma_frequency_eV": 3.28, "highest_plasma_frequency_eV": 3.45, "resistivity_times_mean_free_path_along_best_axis_1e-16_ohm_m2": 12.2, "resistivity_times_mean_free_path_along_worst_axis_1e-16_ohm_m2": 13.4}, "ground_state": {"method": "r²SCAN", "program": "dft", "energy_above_hull_meV_per_atom": 71, "magnetic_order": "none", "kind_of_order_is_decided_in_this_method": false}, "notes_on_the_results": {"notes": ["The plasma frequency is 3.45 eV in the ab plane and 3.28 along c, with a root mean square of 3.39. On their own k-mesh, these sums have 1.24 states per eV and atom at the Fermi level.", "The resistivity times λ is 12.2 × 10⁻¹⁶ Ω m² in the ab plane and 13.4 along c, with a harmonic mean of 12.6.", "The remaining notes are on the crystal's structure and ground state.", "The magnetic order is undecided, since the lowest states are too close to rank with confidence."]}, "run_times": {"this_property": ["r²SCAN single point with band energies, 2 runs (8 atoms, 250 k-points): 23 s (bands at 58 k-points) and 43 s (bands at 144 k-points) on 4 vCPUs (AMD EPYC).", "r²SCAN single point with band energies, 3 runs (8 atoms, 250 k-points): from 23 s (bands at 371 k-points) to 25 s (bands at 320 k-points) on 16 vCPUs (AMD EPYC), summing to 72 s.", "BoltzTraP2, band interpolation and Boltzmann transport, 3 runs (8 atoms, 6 bands): from 4 s (58 irreducible k-points) to 5 s (371 irreducible k-points) on 4 vCPUs (AMD EPYC), summing to 13 s.", "Together these used 24 vCPU-minutes."]}}